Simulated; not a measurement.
{"formula": "KPd(SO4)2", "space_group": "C2/m", "property": "magnetic ground state among collinear orders", "method": {"name": "r²SCAN", "program": "dft", "known_error": "On insulators without a U in our tests, it told rightly whether a magnet has a net moment or is an antiferromagnet in 124 of 135, missed measured ordered moments by 0.4 μB on average, and gave an order to 9 of 22 that really have none. Its competing phases and elements may have used any of our builds. Put on one zero, their energies agreed within 0.13 meV per atom in nine of ten, but about one magnetic run in fifty ended in another state."}, "notes": ["The moments are spins alone, and a site's is that within a sphere whose radius is about 0.4 of its atom's shortest bond.", "A label such as O1 counts that element's sites, in the structure's order."], "caution": "Some of these results are doubtful; see the notes after them.", "structure": {"cell": {"a": 8.341, "b": 5.15, "c": 7.918, "beta": 93}, "sites": [["K", "2a", 0, 0, 0], ["Pd", "2c", 0, 0, 0.5], ["S", "4i", 0.378, 0, 0.6973], ["O", "4i", 0.2655, 0, 0.5508], ["O", "4i", 0.3118, 0, 0.8628], ["O", "8j", 0.0134, 0.2638, 0.3099]], "relaxed_in": "r²SCAN", "starting_structure": "a calculated one from the Alexandria database"}, "values": {"magnetic_order": "antiferromagnetic", "kind_of_order_is_decided_in_this_method": true, "net_moment_μB_per_formula_unit": 0.0, "site_moments_μB": {"Pd": [0.63, -0.63], "O1": [0.06, -0.06]}, "list_of_orders": [{"order": "the ground state's order (spins opposed in all of the Pd–Pd pairs at 4.90 Å and all at 7.92 Å)", "energy_meV_per_magnetic_atom": -6.6}, {"order": "spins opposed in all of the Pd–Pd pairs at 4.90 Å and none at 7.92 Å", "energy_meV_per_magnetic_atom": -6.6}, {"order": "spins opposed in half of the Pd–Pd pairs at 4.90 Å and all at 7.92 Å", "energy_meV_per_magnetic_atom": -5.3}, {"order": "spins opposed in half of the Pd–Pd pairs at 4.90 Å and none at 7.92 Å", "energy_meV_per_magnetic_atom": -5.3}, {"order": "parallel spins", "energy_meV_per_magnetic_atom": 0}]}, "ground_state": {"method": "r²SCAN", "program": "dft", "energy_above_hull_meV_per_atom": 0}, "notes_on_the_results": {"notes": ["By their coarse meshes of k-points, the list's energies can be several meV off.", "Spins are opposed in all of the Pd–Pd pairs at 4.90 Å and in none at 5.15 Å.", "This is the lowest state found from seven collinear starts. The list's distances and energies, per Pd, are from rougher runs with fewer k-points, on the structure relaxed from parallel spins. With the full k-points, and relaxed only where that promised a gain, this state lies 6.6 meV per Pd below parallel spins. Relaxing this order promised next to no gain, so its structure is the one to which the parallel start relaxed. The list leaves out further states, from 0.0 up.", "Without a U, the gap in r²SCAN of a compound with moments on an open d shell can be several times too narrow."]}}